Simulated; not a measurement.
{"film": "amorphous InGaZnO₄ (cooled at 270 K/ps)", "defect": "one H in an oxygen vacancy", "method": "Plane-wave PAW DFT in VASP 6.6.1, with the potentials In_d, Ga_d_GW, Zn, O and H, at 450 eV, in a periodic amorphous cell of about 72 metal atoms, made self-consistent at the one k-point (¼, ¼, ¼). Each run begins with a rough one in PBEsol, which in a charged cell gives a BRMIX warning, as it starts from neutral atoms. Every run is a single point at a structure that r²SCAN relaxed in our DFT code, in a cell that a learned potential had quenched. A defect's structure is a minimum from a search about one site. It needn't be the lowest there, nor its charge the stable one. The cell has one defect for about 100 O, and a uniform background cancels any charge. Its O are matched to the perfect film's by the least movement, which also names any vacant site, and a distance from the defect is from the nearest of that site and its H. r²SCAN and LAK are meta-GGAs, and HSE06 is a screened hybrid. A quadrupole coupling, as NMR sees it, is C_Q = eQV_zz/h, where V_zz is the largest principal value in size of the electric field gradient at the nucleus, with the atoms at rest and no spin. η is that tensor's asymmetry, from 0 to 1, and near 1 the sign of C_Q means little. Q is 2.85783 for ²H, −25.58 for ¹⁷O, 772 for ¹¹⁵In, 107 for ⁷¹Ga and 122 for ⁶⁷Zn, in mb (Pyykkö, Mol. Phys. 116, 1328, 2018), the last good to 8%. The cores are frozen, so their polarisation is left out. The atoms described are any H, any hydroxyl's O, the nearest metal to any H on metal and, where electrons are trapped, the nearby metal or pair of metals whose spheres gain most s electrons in r²SCAN. Beside an H, those must also match the metals that hold the electrons in our DFT code. If that leaves no O or no metal, the most changed one is added, which is that within 4 Å whose 1s level the defect moves most, up or down. In, Ga and Zn count as bonded to O within 2.65, 2.35 and 2.5 Å, and to H within 2.45, 2.2 and 2.25, and H to O within 1.3.", "film's_making": "The film is modelled by 8 cubic, periodic and stoichiometric cells of 168 atoms, with no surface and no hydrogen of their own. A learned potential cooled each from a melt, at 270 K/ps from 1,900 to 700 K, at no pressure. r²SCAN relaxed the cells to zero pressure, though a cube keeps a shear stress of about 1 GPa, and aged them: it put a vacancy (neutral, and +2) or a proton at each O, or a hydride beside each metal atom, relaxed, undid that and relaxed again, and kept any form that was over 0.04 eV lower with no O–O or metal–metal bond. A wider search can still find lower ones. A sputtered or ALD film isn't made so, and its structure may differ.", "known_errors": "Against PySCF's r²SCAN with all electrons in 11 small molecules, the gradients at In, Ga and Zn were on average 10 to 12% too small with the usual potentials, and 2 to 4% with semicore ones, which free the next s and p shells. With either they were about 4% too small at O, and 3% too large at H. In four cells of amorphous InGaZnO₄, semicore potentials raised In's by 10%, Ga's by 9% and Zn's by 4%. No value here is corrected for that. In five defects' cells with the usual potentials, a cutoff of 600 eV or four k-points moved an element's in r²SCAN by under 1% on average. No larger cell was tried, and no second code has repeated a film.", "lab_check": "Against seven measured couplings of Zn, Ga and O in crystalline oxides and hydroxides, r²SCAN's median miss was 20%, which misses our bar of 15%, LAK's 20% and HSE06's 18%. r²SCAN's were 20 to 26% too small at three Ga, 43% at the one Zn, and up to 17% too large at three O. With semicore potentials, which we tried afterwards, its median miss was 18%. We found none at In or H, or in a film.", "series": "Quadrupole couplings: single H atoms in oxygen vacancies in amorphous InGaZnO₄ (cooled at 270 K/ps)", "cell": {"name": "cell 3, site 167", "atoms_with_no_defect": "In24 Ga24 Zn24 O96", "side_Å": 13.01, "film's_density_g/cm³": 5.75}, "charge": "−1", "hydrogen_is": "H on metal", "metals_about_the_vacant_site_in_the_perfect_film": "In2Zn2", "atoms_within_4_Å_of_the_defect_or_described_below,_by_their_numbers_in_this_cell,_xyz_in_Å": "the vacant site: -0.16 0.17 0.24; H 167: 0.00 0.00 0.00; Zn 65: 1.53 0.56 0.57; In 7: -0.90 -1.77 0.54; Zn 67: -0.64 0.92 2.16; In 20: -1.10 0.64 -1.91; O 148: -2.32 -0.30 1.80; O 139: -2.33 -1.03 -0.93; O 112: -2.05 1.95 -0.59; O 155: 0.54 -0.37 -2.68; O 77: 2.75 -0.68 -0.39; O 122: 0.18 2.94 0.95; O 136: 0.47 -2.72 -1.00; O 157: 0.71 -2.49 1.66; O 162: 0.20 2.37 -1.98; Ga 26: -0.66 3.27 -0.66; In 5: 2.11 -1.51 -2.14; O 119: 2.68 2.17 -0.32; Ga 31: -3.56 -0.54 0.42; O 150: 2.93 0.36 1.99; Ga 34: 1.67 0.77 3.34; O 123: -1.53 2.33 3.19; Ga 41: 1.43 -3.62 0.34", "about_this_form": ["A wider search in r²SCAN has since found a lower form at this site and charge.", "In r²SCAN this form's highest filled level lies over the conduction edge or within 0.3 eV of it, so in a larger cell the band may take its electrons.", "Its H is bonded as at charge +1, and metals nearby trap the two further electrons. Except in Ga-rich films with no In, such forms nearly always lie over their site's form at +1 in HSE06, even with the Fermi level at the conduction edge."], "nuclei": [{"nucleus": "²H of atom 167", "is": "an H on metal", "neighbours_(and_how_many_O_each_metal_has)": "Zn at 1.73 Å (3 O), In at 2.06 Å (5 O), In at 2.29 Å (5 O); nearest O at 2.72 and 2.76 Å", "C_Q_MHz": {"r²SCAN": 0.038, "LAK": 0.039, "HSE06": 0.04}, "η": {"r²SCAN": 0.71, "LAK": 0.73, "HSE06": 0.7}}, {"nucleus": "¹⁷O of atom 150", "is": "the most changed O within 4 Å", "neighbours_(and_how_many_O_each_metal_has)": "Ga at 1.89 Å (4 O), Zn at 2.00 Å (3 O), In at 2.10 Å (6 O)", "from_the_defect_Å": 3.55, "in_the_perfect_film": "Ga at 1.79 Å (4 O), Zn at 1.96 Å (4 O), In at 2.13 Å (5 O)", "moved_from_there_Å": 0.7, "in_the_perfect_film_in_r²SCAN": {"C_Q_MHz": 5.0, "η": 0.85}, "C_Q_MHz": {"r²SCAN": -4.11, "LAK": -3.85, "HSE06": -4.27}, "η": {"r²SCAN": 0.64, "LAK": 0.59, "HSE06": 0.69}}, {"nucleus": "⁶⁷Zn of atom 65", "is": "the nearest metal to an H on metal", "neighbours": "O at 1.99, 2.00 and 2.17 Å; H at 1.73 Å; nearest metal Zn at 2.72 Å", "from_the_defect_Å": 1.73, "in_the_perfect_film": "O at 1.87, 1.96, 2.00 and 2.01 Å; nearest metal In at 3.08 Å", "moved_from_there_Å": 0.26, "in_the_perfect_film_in_r²SCAN": {"C_Q_MHz": -21.8, "η": 0.78}, "C_Q_MHz": {"r²SCAN": 17.5, "LAK": 18.2, "HSE06": 18.8}, "η": {"r²SCAN": 0.67, "LAK": 0.64, "HSE06": 0.64}}, {"nucleus": "⁶⁷Zn of atom 67", "is": "a metal with a share of the trapped electrons", "neighbours": "O at 1.96, 2.10 and 2.49 Å; nearest metal Ga at 2.60 Å", "from_the_defect_Å": 2.11, "in_the_perfect_film": "O at 1.95, 1.98, 2.06, 2.09 and 2.29 Å; nearest metal Ga at 3.15 Å", "moved_from_there_Å": 1.13, "s_electrons_gained_in_r²SCAN": 0.12, "in_the_perfect_film_in_r²SCAN": {"C_Q_MHz": 21.5, "η": 0.99}, "C_Q_MHz": {"r²SCAN": 28.1, "LAK": 29.3, "HSE06": 29.3}, "η": {"r²SCAN": 0.78, "LAK": 0.79, "HSE06": 0.82}}, {"nucleus": "⁷¹Ga of atom 34", "is": "a metal with a share of the trapped electrons", "neighbours": "O at 1.89, 1.90, 1.95 and 2.19 Å; nearest metal Zn at 2.60 Å", "from_the_defect_Å": 3.64, "in_the_perfect_film": "O at 1.79, 1.82, 1.88 and 1.90 Å; nearest metal Zn at 3.07 Å", "moved_from_there_Å": 0.34, "s_electrons_gained_in_r²SCAN": 0.05, "in_the_perfect_film_in_r²SCAN": {"C_Q_MHz": -17.1, "η": 0.94}, "C_Q_MHz": {"r²SCAN": 17.4, "LAK": 18.1, "HSE06": 18.5}, "η": {"r²SCAN": 0.55, "LAK": 0.64, "HSE06": 0.58}}], "other_atoms_within_4_Å": {"columns": "the atom (and its neighbours), its distance from the defect in Å, C_Q in MHz in the perfect film in r²SCAN, the same here in r²SCAN, LAK and HSE06, and η here in r²SCAN", "rows": ["In 7 (5 O and 1 H, was 6 O) 2.06 357 270 267 284 0.10", "In 20 (5 O and 1 H, was 6 O) 2.29 154 283 280 298 0.67", "O 148 (InGaZn2) 2.70 2.47 4.70 4.36 4.89 0.53", "O 139 (In3Ga) 2.72 2.68 2.52 2.40 2.59 0.54", "O 112 (InGa2, was InGa2Zn) 2.73 1.96 3.73 3.43 3.92 0.70", "O 155 (In3) 2.76 6.13 6.15 5.69 6.41 0.54", "O 77 (In3Zn) 2.86 -2.55 -1.43 -1.27 -1.61 0.42", "O 122 (In2GaZn) 2.88 2.26 -2.43 -2.39 -2.57 0.51", "O 136 (In2GaZn) 2.93 -1.89 -1.93 -1.89 -1.93 0.54", "O 157 (InGa2) 3.08 3.87 4.89 4.64 5.06 0.09", "O 162 (In2Ga) 3.09 4.54 4.78 4.41 5.04 0.33", "Ga 26 (4 O, was 5 O) 3.27 23.8 22.1 22.5 22.8 0.48", "In 5 (5 O) 3.36 292 265 264 279 0.87", "O 119 (In3Zn) 3.47 3.33 3.66 3.32 3.91 0.54", "Ga 31 (4 O) 3.48 8.4 -11.7 -11.6 -12.2 0.94", "O 123 (InZn3) 3.90 2.44 1.26 1.20 1.32 0.13", "Ga 41 (4 O) 3.91 14.1 13.9 14.0 14.4 0.25"]}, "run_times": ["r²SCAN ground state, with core levels and field gradients, in VASP, 2 runs (168 atoms): 626 to 629 s each on 16 vCPUs (AMD EPYC, Intel Xeon).", "LAK ground state, with core levels and field gradients, in VASP (168 atoms): 1,035 s on 16 vCPUs (AMD EPYC).", "HSE06 ground state, with core levels and field gradients, in VASP (168 atoms): 2,877 s on 16 vCPUs (AMD EPYC)."]}